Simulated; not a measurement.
{"film": "amorphous Ga–Zn oxide (Ga:Zn = 1:2)", "defect": "one H in an oxygen vacancy", "method": "Plane-wave PAW DFT in VASP 6.6.1, with the potentials In_d, Ga_d_GW, Zn, O and H, at 450 eV, in a periodic amorphous cell of about 72 metal atoms, made self-consistent at the one k-point (¼, ¼, ¼). Each run begins with a rough one in PBEsol, which in a charged cell gives a BRMIX warning, as it starts from neutral atoms. Every run is a single point at a structure that r²SCAN relaxed in our DFT code, in a cell that a learned potential had quenched. A defect's structure is a minimum from a search about one site. It needn't be the lowest there, nor its charge the stable one. The cell has one defect for about 100 O, and a uniform background cancels any charge. Its O are matched to the perfect film's by the least movement, which also names any vacant site, and a distance from the defect is from the nearest of that site and its H. r²SCAN and LAK are meta-GGAs, and HSE06 is a screened hybrid. A hyperfine coupling, as ESR or ENDOR sees it, is between the cell's one unpaired electron and a nucleus, with the atoms at rest, scalar relativity and no spin–orbit coupling. It has an isotropic (Fermi contact) part and a dipolar one, and its principal values include both. The core's polarisation is included for O, and left out for the metals. The nuclear g-factors are 5.586 for ¹H, −0.758 for ¹⁷O, 1.231 for ¹¹⁵In, 1.344 for ⁶⁹Ga and 0.350 for ⁶⁷Zn, from PySCF's table. An atom's spin is that within its own sphere, so the atoms' spins add up to less than one, and H's small sphere holds only about 37% of a neutral H atom's. The spread is the share of the atoms over which the spin lies, by the participation ratio of their spins' sizes. The pattern's standard deviation is that in field of all the ESR lines together, resolved splittings included, from the couplings of all the cell's In, Ga and H, taken as those isotopes, over all directions, at a g of 2 and in a much greater field. It isn't one line's width, and where one nucleus gives most of it, ESR may see separate lines. In, Ga and Zn count as bonded to O within 2.65, 2.35 and 2.5 Å, and to H within 2.45, 2.2 and 2.25, and H to O within 1.3.", "film's_making": "The film is modelled by 7 cubic, periodic and stoichiometric cells of 156 atoms, with no surface and no hydrogen of their own. A learned potential cooled each from a melt, at 30 K/ps from 1,900 to 700 K, at no pressure. Most compositions were cooled more slowly, but those like this one then tend to crystallise. 1 more of this film's cells was dropped for beginning to crystallise. r²SCAN relaxed the cells to zero pressure, though a cube keeps a shear stress of about 1 GPa, and aged them: it put a vacancy (neutral, and +2) or a proton at each O, or a hydride beside each metal atom, relaxed, undid that and relaxed again, and kept any form that was over 0.04 eV lower with no O–O or metal–metal bond. A wider search can still find lower ones. A sputtered or ALD film isn't made so, and its structure may differ.", "known_errors": "Such a form is almost never the stable one, and many sites have none. Of about 2,100, 99% lay over the mean of the two neighbouring charges in HSE06, and a neutral H atom by 1.7 to 3.2 eV. In eight small radicals in r²SCAN, each element's largest principal values were on average within 3% of those of PySCF with all electrons. In another, whose spin lies in a p orbital of O, r²SCAN's isotropic part there was 50% too large, and HSE06's 4%. At a Zn with spin in its d shell, the core's term that is left out can exceed the isotropic coupling. In six defects' cells in r²SCAN, four k-points moved the largest isotropic coupling by at most 3%, though in three the gap closed, so a larger cell, which wasn't tried, might not hold the electron so. LAK's and HSE06's values are at r²SCAN's structure, and would differ at their own. No second code has repeated a film.", "lab_check": "Against the largest principal values at ten nuclei, of interstitial Zn in ZnSe, H in CaF₂, muonium in MgO and the radicals ZnH, GaO and InO, HSE06's median miss was 5%, with eight within 30%, which passes our bars of 15% and three quarters. r²SCAN's was 5%, and LAK's 6%. But the only Ga and In among them, in GaO and InO, were 46 and 68% too small in HSE06, 30 and 44% in r²SCAN, and 10 and 12% in LAK. We found no measured coupling of a vacancy, or in a film.", "series": "Hyperfine couplings: single H atoms in oxygen vacancies in amorphous Ga–Zn oxide (Ga:Zn = 1:2)", "cell": {"name": "cell 7, site 140, from a later search", "atoms_with_no_defect": "Ga24 Zn48 O84", "side_Å": 12.62, "film's_density_g/cm³": 5.14}, "charge": "0", "hydrogen_is": "H on metal", "metals_about_the_vacant_site_in_the_perfect_film": "GaZn2", "atoms_within_4_Å_of_the_defect_or_described_below,_by_their_numbers_in_this_cell,_xyz_in_Å": "the vacant site: -0.80 -0.65 0.36; H 155: 0.00 0.00 0.00; Zn 25: 0.03 -1.30 0.97; Zn 71: 0.77 -0.04 -1.50; Ga 9: -2.22 0.24 0.75; O 112: 1.71 1.62 -1.26; O 79: 1.08 1.85 1.72; O 143: -0.83 -0.15 -2.66; O 140: 0.38 -3.22 0.70; O 145: 1.59 -1.89 -1.46; O 105: -2.22 1.82 -0.27; O 115: 1.53 -1.12 2.23; O 82: -2.34 0.72 2.50; O 126: -2.66 -2.18 -1.39; Ga 13: 1.46 2.77 0.21; O 113: -3.98 -0.39 0.50; Zn 24: -0.62 1.80 2.62; Zn 28: 2.47 0.58 2.17; Zn 27: -2.32 1.23 -2.10; Zn 62: 3.16 -1.28 -0.34; Ga 2: -1.46 -1.93 -2.75; Zn 59: -1.10 -3.76 1.92; O 89: -0.58 -2.49 3.49; Ga 15: 0.85 -3.68 -1.06; O 154: 3.69 0.25 0.68; Ga 1: -4.21 -1.24 -1.12; Zn 45: 0.47 -0.94 3.93; O 95: -0.49 -3.49 -2.35; Zn 37: -3.60 2.13 3.07", "about_this_form": ["A wider search in r²SCAN has since found a lower form at this site and charge.", "In r²SCAN this form's highest filled level lies over the conduction edge or within 0.3 eV of it, so in a larger cell the band may take its electrons."], "electrons": "one more than O²⁻, OH⁻, H⁻ and H₂ need", "spin's_spread": {"r²SCAN": 0.048, "LAK": 0.045, "HSE06": 0.041}, "atom_with_the_most_spin_in_its_sphere": {"r²SCAN": "Ga 9", "LAK": "Ga 9", "HSE06": "Ga 9"}, "nuclei,_which_are_any_H_and_the_atoms_with_the_most_spin_or_contact_density": [{"nucleus": "¹H of atom 155", "neighbours_(and_how_many_O_each_metal_has)": "Zn at 1.62 Å (2 O), Zn at 1.69 Å (3 O); nearest O at 2.67 and 2.75 Å", "spin_in_s,_p_and_d": {"r²SCAN": "0.054 0.003 0.000", "LAK": "0.051 0.003 0.000", "HSE06": "0.051 0.003 0.000"}, "isotropic_coupling_MHz": {"r²SCAN": 218, "LAK": 205, "HSE06": 201}, "principal_values_MHz": {"r²SCAN": [211, 213, 228], "LAK": [198, 200, 217], "HSE06": [194, 195, 213]}}, {"nucleus": "⁶⁹Ga of atom 9", "neighbours": "O at 1.82, 1.88 and 1.88 Å; nearest metal Zn at 2.74 Å", "from_the_defect_Å": 1.73, "in_the_perfect_film": "O at 1.82, 1.82, 1.85 and 1.86 Å; nearest metal Zn at 2.89 Å", "moved_from_there_Å": 0.17, "spin_in_s,_p_and_d": {"r²SCAN": "0.093 0.092 0.003", "LAK": "0.100 0.097 0.002", "HSE06": "0.099 0.098 0.006"}, "isotropic_coupling_MHz": {"r²SCAN": 1812, "LAK": 1960, "HSE06": 1894}, "principal_values_MHz": {"r²SCAN": [1752, 1755, 1928], "LAK": [1894, 1897, 2089], "HSE06": [1829, 1833, 2020]}}, {"nucleus": "⁶⁷Zn of atom 25", "neighbours": "O at 1.97 and 1.97 Å; H at 1.62 Å; nearest metal Ga at 2.74 Å", "from_the_defect_Å": 1.22, "in_the_perfect_film": "O at 1.89, 2.01, 2.02 and 2.02 Å; nearest metal Zn at 2.74 Å", "moved_from_there_Å": 0.85, "spin_in_s,_p_and_d": {"r²SCAN": "0.011 0.049 0.018", "LAK": "0.008 0.048 0.018", "HSE06": "0.012 0.053 0.015"}, "isotropic_coupling_MHz": {"r²SCAN": 47.9, "LAK": 36.0, "HSE06": 50.3}, "principal_values_MHz": {"r²SCAN": [35.7, 40.5, 67.6], "LAK": [23.7, 28.0, 56.4], "HSE06": [38.0, 42.0, 71.0]}}, {"nucleus": "¹⁷O of atom 82", "neighbours_(and_how_many_O_each_metal_has)": "Ga at 1.82 Å (3 O), Zn at 1.97 Å (5 O), Zn at 2.04 Å (4 O)", "from_the_defect_Å": 2.98, "in_the_perfect_film": "Ga at 1.82 Å (4 O), Zn at 1.97 Å (4 O), Zn at 2.00 Å (4 O)", "moved_from_there_Å": 0.09, "spin_in_s,_p_and_d": {"r²SCAN": "0.006 0.058 0.000", "LAK": "0.006 0.062 0.000", "HSE06": "0.006 0.057 0.000"}, "isotropic_coupling_MHz": {"r²SCAN": -54.2, "LAK": -55.8, "HSE06": -54.1}, "principal_values_MHz": {"r²SCAN": [-42.4, -42.7, -77.6], "LAK": [-44.2, -44.6, -78.8], "HSE06": [-42.0, -42.3, -77.9]}}, {"nucleus": "⁶⁷Zn of atom 71", "neighbours": "O at 1.93, 1.98 and 2.02 Å; H at 1.69 Å; nearest metal Zn at 2.86 Å", "from_the_defect_Å": 1.69, "in_the_perfect_film": "O at 1.93, 1.94, 2.01 and 2.02 Å; nearest metal Zn at 3.10 Å", "moved_from_there_Å": 0.57, "spin_in_s,_p_and_d": {"r²SCAN": "0.017 0.028 0.014", "LAK": "0.017 0.028 0.013", "HSE06": "0.018 0.027 0.012"}, "isotropic_coupling_MHz": {"r²SCAN": 77.9, "LAK": 74.1, "HSE06": 78.0}, "principal_values_MHz": {"r²SCAN": [70.3, 72.6, 90.7], "LAK": [66.6, 68.8, 86.8], "HSE06": [71.0, 72.9, 90.1]}}, {"nucleus": "¹⁷O of atom 113", "neighbours_(and_how_many_O_each_metal_has)": "Ga at 1.84 Å (4 O), Ga at 1.88 Å (3 O), Ga at 1.92 Å (4 O)", "from_the_defect_Å": 3.19, "in_the_perfect_film": "Ga at 1.84 Å (4 O), Ga at 1.86 Å (4 O), Ga at 1.92 Å (4 O)", "moved_from_there_Å": 0.04, "spin_in_s,_p_and_d": {"r²SCAN": "0.004 0.036 0.000", "LAK": "0.004 0.038 0.000", "HSE06": "0.004 0.036 0.000"}, "isotropic_coupling_MHz": {"r²SCAN": -35.6, "LAK": -36.0, "HSE06": -33.8}, "principal_values_MHz": {"r²SCAN": [-27.9, -28.1, -50.9], "LAK": [-28.3, -28.4, -51.2], "HSE06": [-25.9, -26.3, -49.4]}}, {"nucleus": "⁶⁷Zn of atom 37", "neighbours": "O at 1.95, 1.97, 1.97, 2.12 and 2.37 Å; nearest metal Zn at 2.69 Å", "from_the_defect_Å": 4.79, "in_the_perfect_film": "O at 1.95, 1.96, 1.97 and 2.08 Å; nearest metal Zn at 2.71 Å", "moved_from_there_Å": 0.04, "spin_in_s,_p_and_d": {"r²SCAN": "0.004 0.003 0.003", "LAK": "0.004 0.003 0.003", "HSE06": "0.004 0.003 0.002"}, "isotropic_coupling_MHz": {"r²SCAN": 18.9, "LAK": 17.8, "HSE06": 15.9}, "principal_values_MHz": {"r²SCAN": [17.8, 18.1, 20.8], "LAK": [16.7, 17.0, 19.8], "HSE06": [14.9, 15.1, 17.6]}}], "ESR_pattern's_standard_deviation_mT": {"whole": {"r²SCAN": 72.5, "LAK": 78.5, "HSE06": 75.8}, "without_the_nucleus_that_adds_most": {"r²SCAN": 4.0, "LAK": 3.7, "HSE06": 3.6}}, "run_times": ["r²SCAN single point with spin, and hyperfine couplings, in VASP (156 atoms): 1,121 s on 16 vCPUs (Intel Xeon).", "LAK single point with spin, and hyperfine couplings, in VASP (156 atoms): 1,121 s on 16 vCPUs (Intel Xeon).", "HSE06 single point with spin, and hyperfine couplings, in VASP (156 atoms): 2,719 s on 32 vCPUs (Intel Xeon)."]}